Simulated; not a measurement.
{"formula": "NiRh2PtAl4", "space_group": "R-3m", "property": "plasma frequency and Fermi velocity", "method": {"name": "r²SCAN", "program": "The DFT code and BoltzTraP2 26.3.1", "known_error": "In our tests on 28 metals, its plasma frequencies missed the measured ones by 13% in the median and were mostly too high, most of all in the magnets Fe and FeSn, at 1.7 and 2.6 times the measured."}, "notes": ["BoltzTraP2 interpolated the bands from 1909 irreducible k-points. The sums over the Fermi surface are at 300 K, without spin–orbit coupling. The plasma frequency is Drude's, unscreened. All electrons are taken to have one mean free path λ, which isn't calculated. Correlations that make electrons heavier are left out.", "These are the figures of the magnetic order that is given, and can change much with that order."], "caution": "The crystal's structure or ground state is in some doubt; see the notes after the results.", "values": {"plasma_frequency_eV": 4.89, "rms_fermi_velocity_1e5_m_per_s": 4.52, "resistivity_times_mean_free_path_1e-16_ohm_m2": 11.8, "lowest_plasma_frequency_eV": 4.52, "highest_plasma_frequency_eV": 5.07, "resistivity_times_mean_free_path_along_best_axis_1e-16_ohm_m2": 11.1, "resistivity_times_mean_free_path_along_worst_axis_1e-16_ohm_m2": 13.3}, "structure": {"cell": {"a": 4.209, "c": 20.655}, "sites": [["Ni", "3a", 0, 0, 0], ["Rh", "6c", 0, 0, 0.2491], ["Pt", "3b", 0, 0, 0.5], ["Al", "6c", 0, 0, 0.1208], ["Al", "6c", 0, 0, 0.3715]], "relaxed_in": "r²SCAN", "starting_structure": "a calculated one from the Alexandria database"}, "ground_state": {"method": "r²SCAN", "program": "dft", "energy_above_hull_meV_per_atom": 70, "magnetic_order": "antiferromagnetic", "kind_of_order_is_decided_in_this_method": false}, "notes_on_the_results": {"notes": ["The plasma frequency is 5.07 eV in the ab plane and 4.52 along c, with a root mean square of 4.89. On their own k-mesh, these sums have 0.59 states per eV and atom at the Fermi level.", "The resistivity times λ is 11.1 × 10⁻¹⁶ Ω m² in the ab plane and 13.3 along c, with a harmonic mean of 11.8.", "The remaining notes are on the crystal's structure and ground state.", "The magnetic order is undecided, since the lowest states are too close to rank with confidence. Only some starts reach its moments, and DFT often gives such a metal moments that the real one lacks, so this one's may not be real."]}, "run_times": {"this_property": ["r²SCAN single point with band energies, 14 runs (16 atoms, 432 k-points, spin-polarised): from 19 s (bands at 49 k-points) to 57 s (bands at 320 k-points) on 16 vCPUs (AMD EPYC), summing to 8.8 min.", "BoltzTraP2, band interpolation and Boltzmann transport, 5 runs (16 atoms): from 27 s (16 bands, 49 irreducible k-points) to 66 s (18 bands, 1,909 irreducible k-points) on 4 vCPUs (AMD EPYC), summing to 3.1 min.", "Together these used 2.6 vCPU-hours."]}}